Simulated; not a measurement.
{"step": "a step that breaks Si100–H238 and Si109–H238 and forms Si100–Si109 and H237–H238, which the search gave in place of Si–H + H in a bond of the channel → bare Si + H₂, in a cell of charge +1", "site": "a dangling bond on Si, backed by three Si (a centre of the Pb family)", "place": "0.9 Å into the Si from interface 1, Si(001) under Si₄O₅N₂", "stack": "Si₄O₅N₂ on Si(001)", "model": "The clean cell has 236 atoms and is 11.5 × 11.5 Å in the plane. It repeats 18 Å of Si and 11 Å of amorphous Si₄O₅N₂, with no vacuum. In the plane the Si has r²SCAN's lattice constant (a = 5.444 Å). The film is one small, fully bonded network of about 2.4 g/cm³, which stands in for the glass. The channel's atoms with one, two and three bonds to O or N number 4, 4 and 1 at interface 1, and 4, 5 and 3 at interface 2. The cell is one of 48 networks that were annealed by switching bonds under a model of springs, with six H atoms on chosen sorts of site. The learned potential PET-MAD relaxed the lowest, and r²SCAN chose among eight for a low energy, a clean gap, a small field in the channel and a usual density. The cell was aged until 47 anneals and pushes with PET-MAD proposed nothing that r²SCAN put 0.01 eV lower. r²SCAN then relaxed its atoms and its period. A real interface has many local structures, and this is only one.", "method": "Plane-wave PAW DFT in our DFT code, with waves that fade out about a cutoff of 510 eV and end at 561, the one k-point (¼, ¼, ¼) and 0.01 eV of Gaussian smearing. A model of springs sketched routes for this step, with its possible partners and the sides from which they meet. A learned potential followed those, and proposed 4 routes. The meta-GGA r²SCAN took a single point at each one's top, and relaxed the ends of each, with all atoms free in a fixed lattice. It ran a climbing-image nudged elastic band of five inner images on 2 of them, and the one with about the lowest top is given, with a preference for the named bonds and for low ends. The screened hybrid HSE06 then relaxed that route's ends and band again. The values in the double range-separated hybrid HISS are single points on HSE06's structures. A charge's periodic images are removed by this study's own solution of Komsa and Pasquarello's model for layered dielectrics. A band edge is the bulk's in the same functional, lined up by the potential in its layer. Every functional's start, top and end were solved with a search for lower electronic states. This is one step at one site of one model, and another mechanism can be lower. The energies have no vibrations, tunnelling or temperature.", "known_errors": "Against 10 measured activation energies of H₂'s reaction with dangling bonds and of the H's loss, with zero-point terms, HSE06 was 0.35 eV off on average (16% of their size). That missed our marks, but beat predicting no change between like cases. The others' mean misses were: HISS 0.36 eV (17%), r²SCAN 0.39 eV (18%). At the Si and Ge of a channel, its barriers counted from H₂ in the gas were on average 0.33 eV too low (21%), and its energies to free an H atom 0.48 eV too high (18%). Some of the measured barriers count from H₂ dissolved in the oxide, which could move that first error by 0.1 eV (6%) either way. Those are all in Si, SiGe, SiC or SiO₂, and no other material's, passivant's or step's energy was checked. In 162 cases drawn at random, a wider search from another seed found a top over 0.1 eV lower in r²SCAN for 11, by up to 1.05 eV (65% of its barrier). In 124 cases, VASP's r²SCAN barrier on the same structures differed by 0.01 eV on average (0.9%). A site alone was relaxed once from the clean stack's structure, with no search for lower forms. ", "notes": ["The path was begun for the named step, so a more direct one between these ends can be much lower.", "In HSE06 the step between the relaxed ends differs from its name, as Si112–H237 is bonded at both ends.", "In HSE06 the end's H₂ is stretched, so it is bound to the site and not free.", "In r²SCAN the end lies under 0.03 eV below the top, and so is hardly a minimum.", "The two paths differ in whether Si112–H237 changes, so some of the functionals' spread may come from that.", "HSE06's end relaxed to another structure than r²SCAN's, with an atom over 0.7 Å away, so their reaction energies and the barriers from there can't be compared.", "An H lies between its bonds at only one of HSE06's and r²SCAN's tops. So r²SCAN's zero-point terms may not suit the hybrids' barriers, and neither the hybrids' rates nor an isotope ratio is given.", "In r²SCAN the end is lower with more unpaired spins than the path had, and has that state's energy, without a relaxation of its own."], "conventions": "The reaction energy is the end's less the start's. Each is this route's own local minimum, with the reactants or the products side by side, and their lowest form can lie well under it. Atoms keep their numbers in the clean stack, but for added ones and the site's own H, which follow those, and z runs across the layers. Each near atom is given in one periodic image, so a bond may cross the cell's edge. An IAO charge is an atom's charge in our DFT code's intrinsic atomic orbitals. This thin cell's gap is wider than the bulk's, so it can hold a carrier on atoms that it would leave in a thick layer.", "bonds_in_HSE06": {"broken": ["Si100–H238", "Si109–H238"], "formed": ["Si100–Si109", "H237–H238"]}, "barrier_eV": {"HSE06": 1.0, "HISS": 1.2, "r²SCAN": 1.21}, "reverse_barrier_eV": {"HSE06": 0.16, "HISS": 0.26, "r²SCAN": 0.09}, "reaction_energy_eV": {"HSE06": 0.84, "HISS": 0.94, "r²SCAN": 1.12}, "eV over the neutral dangling bond alone, H₂ in the gas and a hole at the valence edge of Si": {"start": {"HSE06": -0.61, "HISS": -0.85, "r²SCAN": -0.36}, "top": {"HSE06": 0.39, "HISS": 0.35, "r²SCAN": 0.85}, "end": {"HSE06": 0.23, "HISS": 0.09, "r²SCAN": 0.76}}, "agreement_of_the_functionals": "The hybrids' path and the others' join different structures, so their values can't be compared.", "paths": {"HSE06": {"distance_along_it_angstrom": [0.0, 0.49, 1.16, 1.33, 1.79, 2.71, 2.74], "uncorrected_energy_eV": [0.0, 0.08, 0.57, 0.74, 1.0, 0.84, 0.84], "lengths_angstrom": {"Si93–H238": [3.35, 3.11, 2.78, 2.72, 2.66, 2.75, 2.76], "Si100–Si109": [3.2, 3.12, 2.79, 2.7, 2.55, 2.45, 2.45], "Si100–H238": [1.63, 1.61, 1.62, 1.66, 1.97, 2.7, 2.71], "Si109–H238": [1.68, 1.7, 1.88, 1.95, 2.2, 2.77, 2.77], "Si112–H237": [1.5, 1.5, 1.51, 1.53, 1.69, 1.8, 1.8], "H237–H238": [2.45, 2.09, 1.53, 1.37, 0.91, 0.8, 0.8]}}, "r²SCAN": {"distance_along_it_angstrom": [0.0, 0.99, 2.06, 3.05, 3.72, 4.84, 5.46], "uncorrected_energy_eV": [0.0, 0.43, 0.95, 0.91, 0.99, 1.21, 1.19], "lengths_angstrom": {"Si93–H238": [3.36, 2.87, 2.67, 3.16, 3.62, 4.33, 4.61], "Si100–Si109": [3.21, 2.88, 2.49, 2.45, 2.44, 2.44, 2.44], "Si100–H238": [1.63, 1.61, 2.2, 3.11, 3.56, 4.17, 4.4], "Si109–H238": [1.67, 1.83, 2.41, 2.77, 2.91, 3.18, 3.27], "Si112–H237": [1.5, 1.5, 1.75, 1.82, 1.88, 2.55, 2.94], "H237–H238": [2.47, 1.66, 0.83, 0.8, 0.8, 0.76, 0.75]}}}, "hydrogen's_vibrations_in_r²SCAN": {"moving_atoms_with_all_others_held": ["H237", "H238"], "harmonic_modes_per_cm": {"start": [546, 615, 691, 774, 1667, 2097], "top": ["223i", 319, 421, 532, 674, 4032], "end": [163, 325, 447, 492, 639, 4169]}, "zero_point_energy_to_add_eV": {"barrier": {"H": -0.026, "D": -0.018}, "reverse_barrier": {"H": -0.016, "D": -0.011}, "reaction_energy": {"H": -0.01, "D": -0.007}}}, "rates": {"about": "Estimates as (kT/h) exp(−barrier/kT), with any zero-point term above, and with no entropy or tunnelling. They are for atoms that already lie as at that end, so the supply of a reactant isn't in them. A barrier under 0.15 eV has none, nor has a path with no top between its ends, or an end that is held or that lies over a dip. The isotope ratio is from the harmonic partition functions of the modes above. An error of 0.1 eV is a factor of 18 at 125 °C, and of 6 at 400 °C.", "forward at 125 °C": {"log10_per_second": {"r²SCAN": -2.1}}, "forward at 400 °C": {"log10_per_second": {"r²SCAN": 4.3}}}, "electrons_in_HSE06": {"gap of Si, eV": 1.13, "start": {"iao_charges": {"H237": -0.11, "H238": -0.14, "Si112": 0.0, "Si93": 0.0, "Si100": 0.15}, "localised orbitals over the valence edge of Si": [{"eV": 1.13, "spin": "both", "filling": 0.0, "largest_shares": {"Si100": 0.16, "Si109": 0.13, "H238": 0.1, "Si106": 0.04}}]}, "top": {"iao_charges": {"H237": -0.05, "H238": 0.11, "Si112": 0.1, "Si93": 0.01, "Si100": -0.11}, "localised orbitals over the valence edge of Si": [{"eV": 0.71, "spin": "both", "filling": 0.0, "largest_shares": {"Si112": 0.2, "H238": 0.11, "Si109": 0.07, "H237": 0.07}}]}, "end": {"iao_charges": {"H237": 0.11, "H238": 0.11, "Si112": 0.14, "Si93": -0.01, "Si100": -0.12}, "localised orbitals over the valence edge of Si": [{"eV": 1.24, "spin": "both", "filling": 0.0, "largest_shares": {"Si112": 0.21, "H238": 0.04, "Si104": 0.04, "H237": 0.04}}]}}, "ends_in_HSE06": {"start": [{"atom": "H237", "bonds_angstrom": {"Si112": 1.5}}, {"atom": "H238", "bonds_angstrom": {"Si100": 1.627, "Si109": 1.676}, "bond_angles_degrees": [150.8]}, {"atom": "Si112", "bonds_angstrom": {"H237": 1.5, "Si103": 2.322, "Si104": 2.342, "Si118": 2.357}, "bond_angles_degrees": [97.2, 98.1, 100.3, 114.2, 117.1, 122.2]}, {"atom": "Si93", "bonds_angstrom": {"Si100": 2.321, "Si85": 2.369, "Si90": 2.371, "Si103": 2.371}, "bond_angles_degrees": [96.6, 110.1, 110.6, 111.6, 113.2, 113.6]}, {"atom": "Si100", "bonds_angstrom": {"H238": 1.627, "Si93": 2.321, "Si115": 2.382, "Si92": 2.389}, "bond_angles_degrees": [99.4, 102.1, 107.3, 110.7, 114.8, 120.2]}], "end": [{"atom": "H237", "bonds_angstrom": {"H238": 0.804, "Si112": 1.802}, "bond_angles_degrees": [79.0]}, {"atom": "H238", "bonds_angstrom": {"H237": 0.804}}, {"atom": "Si112", "bonds_angstrom": {"H237": 1.802, "Si103": 2.334, "Si104": 2.356, "Si118": 2.42}, "bond_angles_degrees": [75.7, 97.8, 100.0, 116.9, 118.2, 124.8]}, {"atom": "Si93", "bonds_angstrom": {"Si85": 2.37, "Si100": 2.373, "Si90": 2.373, "Si103": 2.394}, "bond_angles_degrees": [107.5, 108.4, 108.9, 109.0, 111.3, 111.6]}, {"atom": "Si100", "bonds_angstrom": {"Si93": 2.373, "Si115": 2.415, "Si92": 2.415, "Si109": 2.451}, "bond_angles_degrees": [94.2, 101.9, 102.1, 109.8, 121.1, 121.4]}]}, "near_atoms_in_HSE06_angstrom": {"start": {"H238": [-0.53, 1.47, 0.1], "H237": [0.62, -0.67, 0.38], "Si100": [-1.64, 1.17, -1.06], "Si109": [0.93, 2.14, 0.58], "Si112": [0.65, -2.17, 0.41], "O222": [1.05, 1.37, 1.99], "Si93": [-1.29, -0.78, -2.26], "Si103": [-1.28, -2.65, -0.8], "Si105": [2.57, 1.41, -0.93], "O213": [-2.39, -1.26, 1.91], "N134": [-0.03, -0.86, 3.32], "Si97": [2.58, -0.6, -2.2], "Si180": [0.87, 0.66, 3.47], "Si85": [0.66, -0.64, -3.6], "Si104": [2.64, -2.48, -0.79], "Si118": [0.76, -2.42, 2.75], "Si115": [-3.69, 1.49, 0.12], "Si117": [-2.96, -2.42, 0.86], "Si157": [-1.76, -1.05, 3.41], "Si92": [-1.31, 3.09, -2.44], "O231": [-1.49, 3.07, 2.84], "O199": [-4.38, 0.36, 1.14], "N136": [-3.33, 3.02, 0.8], "N139": [2.47, -2.48, 3.0], "Si110": [0.64, 4.58, 0.31], "Si90": [-3.23, -0.64, -3.6], "N129": [0.11, -3.92, 3.44]}, "top, those over 0.1 Å from the start": {"H238": [0.0, 0.0, 0.0], "H237": [0.51, -0.65, 0.39], "Si100": [-1.36, 1.2, -0.78], "Si109": [0.7, 2.04, 0.46], "Si112": [0.63, -2.33, 0.38], "O222": [0.94, 1.33, 1.92], "Si115": [-3.57, 1.47, 0.15]}, "end, those over 0.1 Å from the start": {"H238": [0.31, -0.7, 0.08], "H237": [0.62, -0.72, 0.82], "Si100": [-1.35, 1.26, -0.79], "Si109": [0.63, 2.02, 0.44], "Si112": [0.66, -2.47, 0.39], "O222": [0.9, 1.25, 1.89], "Si93": [-1.25, -0.65, -2.2], "Si115": [-3.57, 1.48, 0.13]}}, "other_routes_in_r²SCAN": ["Its top lies 0.26 eV under the given one's, and in it Si112–H237 doesn't change as named."], "run_times": ["r²SCAN relaxation in our DFT code (236 atoms): 60 s on 16 vCPUs (AMD EPYC).", "r²SCAN single point with a search for lower states in our DFT code, 5 runs (235 to 237 atoms): 93 to 664 s each on 16 vCPUs (AMD EPYC, Intel Xeon).", "sketches of the reaction's routes from a model of springs: 10 s on 2 vCPUs (AMD EPYC).", "searches for saddles and their ends with a learned potential, and not DFT (237 atoms): 49 s on one shared H100.", "r²SCAN single point in our DFT code, 4 runs (237 atoms): 24 to 73 s each on 16 vCPUs (AMD EPYC, Intel Xeon).", "r²SCAN relaxation of a reaction's end in our DFT code, 9 runs (235 to 237 atoms): 62 to 194 s each on 16 vCPUs (AMD EPYC, Intel Xeon).", "r²SCAN elastic band in our DFT code, 2 runs (237 atoms): 593 to 708 s each on 16 vCPUs (AMD EPYC, Intel Xeon).", "HSE06 relaxation in our DFT code (236 atoms): 245 s on 16 vCPUs (AMD EPYC).", "HSE06 single point with a search for lower states in our DFT code, 5 runs (235 to 237 atoms): 27 to 30 s each on one H200.", "HSE06 relaxation of a reaction's end in our DFT code, 3 runs (235 to 237 atoms): 12 to 22 s each on one H200.", "HSE06 elastic band in our DFT code (237 atoms): 79 s on one H200.", "HISS single point with a search for lower states in our DFT code, 5 runs (235 to 237 atoms): 42 to 64 s each on one H200.", "r²SCAN displacements of hydrogen in our DFT code, 3 runs (237 atoms): 217 to 400 s each on 16 vCPUs (AMD EPYC, Intel Xeon)."]}